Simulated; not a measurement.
{"formula": "C11H11F5O3S", "space_group": "P-1", "property": "refractive index and optical absorption", "method": {"name": "r²SCAN+rVV10 by independent particles, moved to HSE06's gap, without excitons, local fields, phonons or spin–orbit coupling", "program": "dft", "known_error": "In our tests on three crystals of molecules or rare-gas atoms the refractive index was 6 to 9% too high, partly because their relaxed cells are denser than the measured ones."}, "notes": ["The onsets rest on HSE06's gap, which is too narrow in such crystals, and leave out excitons, which lower a real edge and so take back much of that error, or reverse it. In our two tests, that gap lay 0.3 and 0.4 eV above the measured edge of absorption.", "Coordinates of k are in the reciprocal axes of the conventional cell.", "The remaining notes are on the crystal's structure and ground state.", "In a crystal of molecules, the gap in r²SCAN+rVV10 was typically 35 to 45% narrower than by G₀W₀ in our tests."], "values": {"refractive_index_at_long_wavelengths": 1.76, "electronic_permittivity": 3.17, "refractive_index_at_589_nm": 1.85, "refractive_index_at_589_nm_by_polarisation": {"at 40° from c": 1.51, "at 43° from a": 1.74, "at 47° from a": 2.3}, "birefringence_at_long_wavelengths": 0.587, "birefringence_at_589_nm": 0.795, "abbe_number": 9.2, "onset_of_direct_absorption_at_1_per_μm_eV": 3.37, "onset_above_band_gap_eV": 0.1, "onset_of_direct_absorption_at_10_per_μm_eV": 3.41, "direct_absorption_at_589_nm_per_μm": 0, "efficiency_of_an_ideal_solar_cell_0.5_μm_thick_by_direct_absorption_percent": 1.8}, "structure": {"cell": {"a": 8.321, "b": 8.816, "c": 8.826, "alpha": 101.34, "beta": 111.59, "gamma": 95.76}, "sites": [["C", "2i", -0.0051, 0.0177, 0.254], ["C", "2i", 0.0265, 0.1459, 0.1978], ["C", "2i", 0.0968, 0.212, 0.6703], ["C", "2i", 0.1387, 0.07, 0.7129], ["C", "2i", 0.2055, 0.3095, 0.6299], ["C", "2i", 0.2046, 0.1782, 0.1938], ["C", "2i", 0.2994, 0.0327, 0.7126], ["C", "2i", 0.3631, 0.268, 0.6285], ["C", "2i", 0.3743, 0.6673, 0.4122], ["C", "2i", 0.4096, 0.1292, 0.6712], ["C", "2i", 0.3977, 0.3137, 0.1081], ["H", "2i", 0.0257, 0.7552, 0.3304], ["H", "2i", 0.1119, 0.965, 0.2834], ["H", "2i", 0.1704, 0.4172, 0.597], ["H", "2i", 0.2877, 0.6653, 0.2839], ["H", "2i", 0.3419, 0.9274, 0.7438], ["H", "2i", 0.32, 0.5735, 0.4529], ["H", "2i", 0.3916, 0.4014, 0.0362], ["H", "2i", 0.393, 0.7813, 0.4982], ["H", "2i", 0.4207, 0.2045, 0.0442], ["H", "2i", 0.5, 0.3574, 0.2344], ["H", "2i", 0.4691, 0.9056, 0.3273], ["O", "2i", 0.2276, 0.2881, 0.1162], ["O", "2i", 0.319, 0.1062, 0.2556], ["O", "2i", 0.4598, 0.367, 0.5832], ["S", "2i", 0.1297, 0.7288, 0.8702], ["F", "2i", 0.0159, 0.4294, 0.219], ["F", "2i", 0.1061, 0.7386, 0.0434], ["F", "2i", 0.1682, 0.7072, 0.7011], ["F", "2i", 0.2711, 0.618, 0.9306], ["F", "2i", 0.2909, 0.8751, 0.9628]], "relaxed_in": "r²SCAN+rVV10", "starting_structure": "a measured one from the Crystallography Open Database"}, "ground_state": {"method": "r²SCAN+rVV10", "program": "dft", "energy_above_hull_meV_per_atom": 351, "magnetic_order": "none"}, "notes_on_the_results": {"notes": ["Every transition is moved up by 0.68 eV, which makes the least direct gap 3.27 eV, as in HSE06. That is also its band gap.", "The transition across r²SCAN+rVV10's least direct gap, at the zone-boundary point k = (0, 0.5, 0), is forbidden or nearly so: its Kane energy 2|p|²/m is under 0.01 eV. The first transition at that point whose mean Kane energy is 1 eV or more lies 0.15 eV higher.", "Some polarisation reaches 1 per μm at 3.34 eV, but from 3.90 to 4.30 eV none does, and only at 4.71 eV do they all. The first polarisation lies at 31° from a and the last at 31° from c, 71° apart. In between, the strongest absorption falls back to 0.00 per μm, at 4.04 eV.", "Up to 10 eV, the mean ε₂, smoothed by 0.1 eV, has 7 peaks, of which the lowest in energy and the most prominent are 6.6 at 3.7 eV, 2.1 at 5.3 eV, 1.7 at 5.9 eV and 1.5 at 7.0 eV.", "The mean indices, the absorption, its onsets and the efficiency are from n and k averaged over the three principal polarisations, whose permittivities are the eigenvalues of the complex tensor. The electronic permittivity is the mean of those eigenvalues in the static limit, and so needn't be the mean index squared.", "At photon energies where a polarisation has a negative ε₁ and an ε₂ under 0.05, it reflects light and hardly absorbs it, so its k counts as zero in the absorption, the onsets and the efficiency.", "The remaining notes are on the crystal's structure and ground state.", "Its volume ends 5% smaller than in the measured structure from which it began. The calculation leaves out thermal and zero-point expansion."]}, "run_times": {"this_property": ["HSE06 single point with band energies (62 atoms, 18 k-points, bands at 6 k-points): 34 s on 32 vCPUs (Intel Xeon).", "r²SCAN+rVV10 single point with independent-particle optics (62 atoms, 36 k-points, 18-point k-mesh for the optics, 258 bands, k·p interpolation between the k-points): 57 s on 16 vCPUs (Intel Xeon).", "r²SCAN+rVV10 single point with independent-particle optics (62 atoms, 36 k-points, 1 k-point for the optics, 86 empty bands): 41 s on 16 vCPUs (Intel Xeon).", "Together these used 44 vCPU-minutes."]}}